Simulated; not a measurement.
{"property": "formation energy and charge levels of a defect in a 2D semiconductor or insulator", "host": "monolayer h-BN (honeycomb)", "formula": "BN", "defect": "P on a site of N beside a vacancy on a site of N", "symbol": "P_N–v_N", "series": ["Atoms on a site of N, beside a vacancy on a site of N, in monolayer h-BN, with what is put in changing", "Monolayers with P on the site of an anion beside a vacancy on the site of an anion, with the host changing"], "method": "Plane-wave PAW DFT in our DFT code, on a free-standing monolayer that repeats only in its plane, with no symmetry and no vibrations. r²SCAN+rVV10 made 65 rough relaxations in a cell of 50 sites at one k-point, from different sites, remade bonds, random moves and net spins, and from the lowest neutral shapes among 120 relaxations in the learned potential PET-MAD and in another. r²SCAN+rVV10 relaxed the lowest few at each charge in the main cell of 162 sites at Γ, and HSE06, which has no dispersion here, relaxed the lowest few of those, and each charge's shape at the next. r²SCAN+rVV10 also tried HSE06's lowest. rev-vdW-DF2 relaxed only r²SCAN+rVV10's lowest, or failing that HSE06's. Each of these three functionals has its own lattice, which is held. Forces were brought under 0.025 eV/Å. The charges from −2 to +2 were tried. The screened hybrid is a single point on HSE06's structure. It is r²SCAN with a share of exact exchange that follows the sheet's calculated screening, from 18% at short range to 100% at long range. Spin–orbit coupling is only in the values that name it, which are single points with any moment along the normal. Each listed charge's lowest state in the main cell was tested by our DFT code's search for lower electronic states. A charged cell is corrected to a lone defect by our own form of the dielectric-slab correction (after Komsa and others, Phys. Rev. X 4, 031044), with r²SCAN+rVV10's static polarisabilities and the far atoms' potentials.", "lab_check_and_known_error": "This kind missed its lab check for levels, sites and ionisation energies, and passed it for the type of doping. The levels were measured by tunnelling in Mo and W dichalcogenides on substrates, while these sheets are free, and are themselves uncertain by 0.1 to 0.35 eV. With spin–orbit shifts added, HSE06's one-electron levels missed 21 measured depths by 0.30 eV on average (14% of the gap, against a mark of 10%), mostly by being shallower, and ordered 87% of clearly different pairs rightly. Its charge transition levels missed 12 by 0.29 eV (15%), the screened hybrid's by 0.27 (14%), and both ordered only 55% rightly. HSE06 had the measured type of doping in 24 of 26 cases, and the site, shape or spin in 10 of 14, some of them measured on thicker crystals, and two hosts' ionisation energies missed by 3% on average. Before doubtful measurements were set aside those were 25 of 29, 10 of 15 and, for three hosts, 6%. No formation energy was checked against a measurement. In r²SCAN+rVV10, and mostly in Mo and W dichalcogenides, a cell about twice as large moved formation energies and levels by 0.02 eV on average (under 1% of the mean energy or gap), though a shallow carrier's can move by 0.2. In that functional VASP repeated 49 formation energies to 0.02 eV on average (0.7% of their mean size), and 99 levels to under 0.01 eV (0.3% of the gap). In 59 cases from across this kind, a search with three times the starts found an HSE06 state that was over 0.1 eV lower (4% of a typical gap) at 10 of 195 charges, by up to 0.85 eV, though at none in a Mo or W dichalcogenide.", "definitions": "A defect counts as named while its guests stay near their sites and no other atom leaves its own by most of a bond. Other defects of the same atoms, such as swaps, weren't searched in full. Charge transition levels are thermodynamic, between the lowest shapes and spins found at each charge, and include the weakly screened energy of charging a sheet in vacuum. Of the band gaps, only the screened hybrid's and G₀W₀'s have that energy too, so a level just beyond another method's edge (a negative depth) can be inside a free sheet's gap. The screened hybrid's depths can be a few tenths of an eV too large, as its gap is mostly wider than G₀W₀'s and lacks spin–orbit coupling. A substrate or a dielectric would narrow the gap, and make donors and acceptors shallower. A carrier spreads over the cell if its mean weight on the outer half of the atoms is over 60% of that on all. A charge that is only such a carrier isn't counted, and a method that doesn't hold a charge has no value for its levels. A defect that is positive at mid-gap acts as a donor, and one that is negative as an acceptor, while a neutral one may still be a deep trap. There two charges are given where a level lies within 0.1 eV, and a neutral defect's spread carrier counts as given up. The screening length is 2π times the in-plane polarisability. One-electron levels are Kohn–Sham eigenvalues above that method's valence band, aligned by the far atoms with no charge correction. They're among the ten bands on either side of the last filled one, less those that spread over the cell. Without spin or spin–orbit coupling each holds two electrons. HSE06's solid reservoirs have r²SCAN+rVV10's cells, which are scaled to its own minimum unless they hold layers, chains or molecules. In a limit that is rich in one of the host's elements, the monolayer sets the other's, and no further compound is considered. A method in which the monolayer is unstable against its elements has no such limits. Heights count from the bent sheet, and nearest atoms are in Å from the defect's middle, with z along the normal. Moments are Hirshfeld's. A small v is a vacancy.", "notes": ["The bottom of this sheet's conduction band is a weakly bound state near the vacuum level, so depths from it are less sure.", "P_N–v_N(+1) bends or strains the whole cell, so its energy depends on the cell's size.", "P_N–v_N(-1) bends or strains the whole cell, so its energy depends on the cell's size.", "At the charge +2, r²SCAN+rVV10 didn't hold a further hole at the defect.", "At the charge -2, r²SCAN+rVV10 didn't hold a further electron at the defect, though a run held it with the same atoms as another defect."], "host_values": {"lattice_constants_Å": {"HSE06": [2.495], "r²SCAN+rVV10": [2.499], "rev-vdW-DF2": [2.509]}, "bonds_in_HSE06_Å": {"B–N": [1.44]}, "band_gap_eV": {"HSE06": 5.67, "screened hybrid": 7.72, "r²SCAN+rVV10": 5.21, "rev-vdW-DF2": 4.36, "r²SCAN+rVV10 with spin–orbit coupling": 5.21, "G₀W₀ from r²SCAN, on HSE06's structure": 7.34}, "valence_band_from_the_vacuum_eV": {"HSE06": -6.57, "screened hybrid": -7.85, "r²SCAN+rVV10": -6.04, "rev-vdW-DF2": -5.97, "r²SCAN+rVV10 with spin–orbit coupling": -6.04}, "static_screening_length_in_r²SCAN+rVV10_Å": 8.6, "formation_energy_eV_per_formula_unit": {"HSE06": -2.67, "r²SCAN+rVV10": -2.69, "rev-vdW-DF2": -2.55}}, "formation_energy_when_neutral_eV": {"caution": "Some of these results are doubtful; see the notes after them.", "from black P and N₂ gas": {"HSE06": 10.79, "r²SCAN+rVV10": 10.91, "rev-vdW-DF2": 10.57}, "on the two limits": "They are lower bounds, since a guest's own compounds with the host's elements may form first, which can raise them by several eV.", "B-rich, with P from black P": {"HSE06": 5.45, "r²SCAN+rVV10": 5.54, "rev-vdW-DF2": 5.47}, "N-rich, with P from black P": {"HSE06": 10.79, "r²SCAN+rVV10": 10.91, "rev-vdW-DF2": 10.57}, "notes_on_the_results": {"caution": ["The defect bends or strains the whole cell, so its energies depend on the cell's size, and a substrate would change them."]}}, "energy_to_part_it_into_its_two_neutral_defects_eV": {"HSE06": 1.24, "r²SCAN+rVV10": 1.2, "rev-vdW-DF2": 1.15}, "charge_with_the_Fermi_level_at_mid_gap": {"HSE06": "0", "screened hybrid": "0", "r²SCAN+rVV10": "0", "rev-vdW-DF2": "0"}, "charges_stable_within_the_gap": {"HSE06": [1, 0, -1], "screened hybrid": [1, 0, -1]}, "charge_transition_levels": [{"transition": "(+1/0)", "from_the_vacuum_eV": {"HSE06": -4.84, "screened hybrid": -4.95, "r²SCAN+rVV10": -4.88, "rev-vdW-DF2": -4.96, "r²SCAN+rVV10 with spin–orbit coupling": -4.88}, "above_the_valence_band_eV": {"HSE06": 1.72, "screened hybrid": 2.89, "r²SCAN+rVV10": 1.17, "rev-vdW-DF2": 1.02, "r²SCAN+rVV10 with spin–orbit coupling": 1.16}, "below_the_conduction_band_eV": {"HSE06": 3.94, "screened hybrid": 4.83, "r²SCAN+rVV10": 4.04, "rev-vdW-DF2": 3.35, "r²SCAN+rVV10 with spin–orbit coupling": 4.04}}, {"transition": "(0/-1)", "from_the_vacuum_eV": {"HSE06": -2.61, "screened hybrid": -2.54, "r²SCAN+rVV10": -2.56, "rev-vdW-DF2": -2.9, "r²SCAN+rVV10 with spin–orbit coupling": -2.56}, "above_the_valence_band_eV": {"HSE06": 3.96, "screened hybrid": 5.31, "r²SCAN+rVV10": 3.48, "rev-vdW-DF2": 3.07, "r²SCAN+rVV10 with spin–orbit coupling": 3.48}, "below_the_conduction_band_eV": {"HSE06": 1.71, "screened hybrid": 2.41, "r²SCAN+rVV10": 1.72, "rev-vdW-DF2": 1.29, "r²SCAN+rVV10 with spin–orbit coupling": 1.72}}], "agreement_of_the_methods": "HSE06, r²SCAN+rVV10 and rev-vdW-DF2 agree on the sign of the formation energy from the elements, and span 0.34 eV, or 3% of the largest. HSE06, screened hybrid, r²SCAN+rVV10 and rev-vdW-DF2 agree on its charge at mid-gap. From the vacuum, the 4 functionals' (+1/0) levels span 0.12 eV, or 2% of HSE06's gap. From the vacuum, the 4 functionals' (0/-1) levels span 0.36 eV, or 6% of HSE06's gap.", "states": [{"charge": 1, "method": "HSE06", "net_spin_μB": 0, "structure": "One P lies 1.16 Å along the normal and 0.19 Å sideways from a site of N, with 3 B at 1.86, 1.88 and 1.91 Å. A site of N is empty, and around it B–B is 2.19, 2.52 and 2.58 Å, against 2.50 Å in the perfect sheet. The two sites are 2.50 Å apart. The sheet bends by 0.6 Å across the cell.", "Bader_charges_e": ["P -0.50"], "one_electron_levels_in_the_gap_eV": {"HSE06": ["3.14: empty, 79% on B, 17% on N", "4.19: empty, 79% on B, 19% on N", "4.80: empty, 71% on B, 15% on N, 14% on P", "5.19: empty, 72% on B, 19% on N, 10% on P"], "r²SCAN+rVV10 with spin–orbit coupling": ["2.40 (×2): empty", "3.45 (×2): empty", "4.05 (×2): empty", "4.36 (×2): empty", "4.89 (×2): empty", "4.98 (×2): empty", "5.15 (×2): empty"]}, "charge_correction_eV": 0.86, "nearest_atoms": ["P 0.36 -0.61 1.64", "B -1.01 0.18 0.63", "B -2.06 2.06 0.23", "B 0.52 2.14 0.23", "B 1.81 0.03 0.65", "B 0.41 -2.32 0.79", "N -2.03 3.49 0.23", "N -2.06 -0.70 0.27", "N 0.43 3.52 0.14", "N -3.30 1.39 0.09", "N 1.69 1.40 0.22", "N -0.82 -2.94 0.44", "N 2.96 -0.76 0.40", "N 1.69 -2.94 0.58", "B -2.04 -2.19 0.30", "B -0.82 4.26 0.17", "B -3.34 -0.05 0.09", "B 2.94 -2.22 0.46"]}, {"charge": 0, "method": "HSE06", "net_spin_μB": 1, "structure": "One P lies 1.14 Å along the normal and 0.30 Å sideways from a site of N, with 3 B at 1.86, 1.91 and 1.94 Å. A site of N is empty, and around it B–B is 1.85, 2.35 and 2.60 Å, against 2.50 Å in the perfect sheet. The two sites are 2.50 Å apart. Of the host's atoms, these have drawn together: B–B from 2.50 to 1.85 Å. The sheet bends by 0.6 Å across the cell.", "largest_moments_μB": ["B 0.32", "B 0.22", "B 0.14", "P 0.05"], "Bader_charges_e": ["P -0.58"], "one_electron_levels_in_the_gap_eV": {"HSE06": ["0.09: up, filled, 45% on N, 33% on P, 21% on B", "1.91: up, filled, 74% on B, 19% on N, 7% on P", "5.43: up, empty, 76% on B, 20% on N", "5.51: up, empty, 73% on B, 17% on N, 10% on P", "0.19: down, filled, 47% on P, 27% on N, 25% on B", "3.90: down, empty, 80% on B, 15% on N", "5.63: down, empty, 71% on B, 18% on N, 11% on P"], "r²SCAN+rVV10 with spin–orbit coupling": ["0.06: filled", "0.11: filled", "1.67: filled", "3.25: empty", "4.64: empty", "4.71: empty", "4.87: empty", "4.95: empty", "5.02: empty"]}, "nearest_atoms": ["P 0.34 -0.53 1.49", "B -1.08 0.38 0.55", "B -2.07 1.93 0.35", "B 0.50 2.02 -0.07", "B 0.41 -2.27 0.70", "B 1.82 0.01 0.50", "N -2.06 -0.69 0.12", "N -2.03 3.40 0.33", "N 0.44 3.44 -0.03", "N -0.81 -2.93 0.34", "N 1.74 1.35 -0.02", "N 1.69 -2.95 0.55", "N -3.34 1.35 0.03", "N 2.99 -0.79 0.34", "B -0.81 4.16 0.16", "B -2.02 -2.15 0.16", "B 2.95 -2.23 0.43", "B -3.35 -0.08 -0.03"]}, {"charge": -1, "method": "HSE06", "net_spin_μB": 0, "structure": "One P lies 1.22 Å along the normal and 0.36 Å sideways from a site of N, with 3 B at 1.85, 1.92 and 2.01 Å. A site of N is empty, and around it B–B is 1.73, 1.89 and 2.58 Å, against 2.50 Å in the perfect sheet. The two sites are 2.50 Å apart. Of the host's atoms, these have drawn together: B–B from 2.50 to 1.73 Å and B–B from 2.50 to 1.89 Å. The sheet bends by 0.6 Å across the cell.", "Bader_charges_e": ["P -0.55"], "one_electron_levels_in_the_gap_eV": {"HSE06": ["0.19: filled, 70% on N, 21% on B, 10% on P", "0.51: filled, 43% on N, 37% on B, 21% on P", "0.69: filled, 55% on N, 24% on B, 21% on P", "1.10: filled, 42% on B, 37% on P, 21% on N", "2.85: filled, 72% on B, 15% on N, 12% on P"], "r²SCAN+rVV10 with spin–orbit coupling": ["0.11 (×2): filled", "0.18 (×2): filled", "0.49 (×2): filled", "0.67 (×2): filled", "1.02 (×2): filled", "2.67 (×2): filled"]}, "charge_correction_eV": 0.95, "nearest_atoms": ["P 0.32 -0.50 1.51", "B -0.93 0.62 0.41", "B 0.42 1.84 -0.11", "B -2.08 1.91 0.53", "B 0.43 -2.23 0.69", "B 1.84 -0.02 0.57", "N -1.99 -0.64 -0.06", "N 0.42 3.35 -0.08", "N -0.77 -2.91 0.24", "N -2.04 3.40 0.45", "N 1.76 1.29 -0.01", "N 1.71 -2.95 0.59", "N -3.36 1.35 0.17", "N 3.04 -0.81 0.43", "B -1.97 -2.09 0.01", "B -0.80 4.10 0.19", "B -3.29 -0.07 -0.04", "B 2.98 -2.24 0.50"]}], "run_times": ["r²SCAN+rVV10 single point in our DFT code (50 atoms): 9 s on 4 vCPUs (AMD EPYC).", "r²SCAN+rVV10 rough relaxations of the search, up to eight in turn, in our DFT code, 15 runs (49 atoms): 40 to 2,010 s each on 4 vCPUs (AMD EPYC 9755).", "relaxations with a learned potential, and not DFT (49 atoms): 3 s on one shared H100.", "relaxations with the learned potential PET-MAD, and not DFT (49 atoms): 105 s on 16 vCPUs (Intel Xeon).", "r²SCAN+rVV10 single point in our DFT code, 5 runs (161 to 162 atoms): 28 to 118 s each on 16 vCPUs (AMD EPYC, AMD EPYC 9755).", "r²SCAN+rVV10 relaxation in our DFT code, 6 runs (161 atoms): 112 to 1,281 s each on 16 vCPUs (AMD EPYC 9755, Intel Xeon 6975P-C).", "HSE06 single point in our DFT code (162 atoms): 16 s on one H200.", "HSE06 relaxation in our DFT code, 7 runs (161 atoms): 13 to 33 s each on one H100.", "HSE06 search for a lower electronic state in our DFT code, 3 runs (161 atoms): 28 to 37 s each on one H100.", "r²SCAN+rVV10 search for a lower electronic state in our DFT code, 3 runs (161 atoms): 170 to 218 s each on 16 vCPUs (AMD EPYC 9755).", "screened hybrid single point in our DFT code (162 atoms): 33 s on one H200.", "screened hybrid single point with a search for a lower electronic state in our DFT code, 3 runs (161 atoms): 38 to 82 s each on one H100.", "rev-vdW-DF2 single point in our DFT code (162 atoms): 27 s on 16 vCPUs (AMD EPYC).", "rev-vdW-DF2 relaxation with a search for a lower electronic state in our DFT code, 3 runs (161 atoms): 141 to 435 s each on 16 vCPUs (AMD EPYC 9755, Intel Xeon 6975P-C).", "r²SCAN+rVV10 spin–orbit single point in our DFT code (162 atoms): 14 s on one H200.", "r²SCAN+rVV10 spin–orbit single point with a search for a lower electronic state in our DFT code, 3 runs (161 atoms): 11 to 25 s each on one H100."]}